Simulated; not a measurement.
{"formula": "Rh6PtAl", "space_group": "C2/m", "property": "electric field gradients and quadrupole couplings", "method": {"name": "r²SCAN", "program": "dft", "known_error": "These runs use's own PAW data, which differ from the ground state's."}, "notes": ["The gradients are for atoms at rest. Vzz is the tensor's principal value of largest size. A coupling is the size of eQVzz/h, for the isotope's tabulated quadrupole moment Q (Stone, IAEA, INDC(NDS)-0833, 2021). A site's number counts its element's sites in the structure's order.", "Spin–orbit coupling is left out, which can move the gradients at and beside Pt. In our tests it moved some heavy elements' by next to nothing, and Bi's in Bi₂Se₃ by over half.", "We haven't compared a gradient at Pt with measurement, so the known error doesn't cover it."], "caution": "Some of these results are doubtful; see the notes after them.", "values": {"sites": {"Rh1": {"Vzz_1e21_V_per_m2": 1.72, "asymmetry": 0.1}, "Rh2": {"Vzz_1e21_V_per_m2": 2.23, "asymmetry": 0.41}, "Rh3": {"Vzz_1e21_V_per_m2": -0.66, "asymmetry": 0.35}, "Pt": {"Vzz_1e21_V_per_m2": -4.31, "asymmetry": 0.17, "Vzz_axis": "at 12° to its shortest bond (to Rh)"}, "Al": {"Vzz_1e21_V_per_m2": -0.3, "asymmetry": 0.16, "isotope": "27Al", "quadrupole_coupling_size_MHz": 1.05, "highest_NQR_line_MHz": 0.315}}}, "structure": {"cell": {"a": 8.51, "b": 3.829, "c": 7.653, "beta": 116.98}, "sites": [["Rh", "4i", 0.2453, 0, 0.8673], ["Rh", "4i", 0.2517, 0, 0.3787], ["Rh", "4i", 0.5, 0, 0.2534], ["Pt", "2a", 0, 0, 0], ["Al", "2c", 0, 0, 0.5]], "relaxed_in": "r²SCAN", "starting_structure": "a calculated one from the Alexandria database"}, "ground_state": {"method": "r²SCAN", "program": "dft", "energy_above_hull_meV_per_atom": 46, "magnetic_order": "none"}, "notes_on_the_results": {"notes": ["By Löwdin's projections in the DFT code, Pt's d orbitals hold 8.87 electrons, and dxy + dx²−y² − (dxz + dyz)/2 − dz² is −0.04, with z along the axis of Vzz. These counts move charge from anions to cations, so they compare only between sites with like neighbours, and to about 0.03 electron. A positive imbalance makes Vzz more positive, but uneven p orbitals, which aren't counted, often outweigh it.", "The gradient at Pt is what is left of large parts that cancel.", "At Rh1, Rh2, Rh3 and Al, a coarser mesh of k-points may change the gradient by up to a quarter, or by 0.04 × 10²¹ V/m² where it is small."]}, "run_times": {"this_property": ["r²SCAN single point with electric field gradients (8 atoms, 3,600 k-points): 67 s on 16 vCPUs (Intel Xeon).", "r²SCAN single point with electric field gradients on a coarser k-mesh as a check (8 atoms, 1,920 k-points): 64 s on 4 vCPUs (Intel Xeon).", "r²SCAN single point (8 atoms, 882 k-points): 21 s on 16 vCPUs (AMD EPYC).", "Together these used 28 vCPU-minutes."]}}